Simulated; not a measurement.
{"formula": "LiAl(PO4)(OH)", "space_group": "P-1", "property": "relaxed structure and ground state", "method": {"name": "r²SCAN0", "program": "dft", "in_general": "The crystal is relaxed with density functional theory in a plane-wave PAW code, using r²SCAN0, a hybrid of r²SCAN with a quarter of exact exchange, with spin. DFT starts from a learned potential's guess (PET-MAD or PET-OMat) where that lies near the starting structure, and from the starting structure too where the guess goes far. A few collinear magnetic orders are tried wherever a moment survives, and the relaxation keeps the starting symmetry unless such an order lowers it. All this is at 0 K, for perfectly ordered crystals, without zero-point energy, spin–orbit coupling, a Hubbard U or long-range dispersion forces. Here r²SCAN relaxes each crystal first and searches its magnetic orders. r²SCAN0 then relaxes it again on a coarser k-mesh, and its energy is corrected to the usual mesh by the change that r²SCAN shows between the two. In HSE06, where we tested it, that leaves an error of about 2 meV per atom in an insulator, and up to 20 in a metal. Where both functionals give a crystal no moments and a gap of over 0.15 eV, and r²SCAN shows that the coarser mesh displaces its structure, that is corrected in the same way."}, "values": {"volume_Å3_per_atom": 8.77, "density_g_per_cm3": 3.07, "formation_energy_eV_per_atom": -2.621, "band_gap_eV": 9.29, "least_direct_gap_eV": 9.32, "magnetic_order": "none"}, "structure": {"cell": {"a": 5.004, "b": 5.157, "c": 7, "alpha": 106.54, "beta": 109.41, "gamma": 97.82}, "sites": [["Li", "2i", 0.2497, 0.6086, 0.1838], ["Al", "1a", 0, 0, 0], ["Al", "1b", 0, 0, 0.5], ["H", "2i", 0.3398, 0.0701, 0.3473], ["P", "2i", 0.3255, 0.6407, 0.7676], ["O", "2i", 0.1222, 0.6734, 0.8909], ["O", "2i", 0.1389, 0.9598, 0.2748], ["O", "2i", 0.2593, 0.7889, 0.6046], ["O", "2i", 0.3034, 0.3318, 0.6617], ["O", "2i", 0.3563, 0.2391, 0.0733]], "relaxed_in": "r²SCAN0", "starting_structure": "a measured one from the Crystallography Open Database", "before_relaxation": {"space_group": "P-1", "cell": {"a": 5.032, "b": 5.188, "c": 7.019, "alpha": 106.62, "beta": 109.27, "gamma": 97.9}, "sites": [["Li", "2i", 0.2506, 0.6102, 0.1899], ["Al", "1a", 0, 0, 0], ["Al", "1b", 0, 0, 0.5], ["H", "2i", 0.312, 0.054, 0.348], ["P", "2i", 0.3261, 0.6418, 0.7665], ["O", "2i", 0.1221, 0.6753, 0.8897], ["O", "2i", 0.1361, 0.9581, 0.2735], ["O", "2i", 0.2627, 0.7903, 0.6035], ["O", "2i", 0.3018, 0.3326, 0.6592], ["O", "2i", 0.3562, 0.24, 0.0743]]}}, "measured": ["Measured at an unlisted temperature: a = 5.032 Å, b = 5.188 Å, c = 7.019 Å, α = 106.62°, β = 109.27° and γ = 97.90° (Groat et al., American Mineralogist 75, 992, 1990; COD 9001290). The relaxed volume is 1.4% smaller. In the measured cell, the relaxed fractional coordinates put every atom but H within 0.04 Å of its measured place, and every H within 0.16 Å. A measured place of H is often rough, above all where it was found with X-rays, which hardly see H and put it too near the atom that it is bonded to."], "notes_on_the_results": {"notes": ["Relaxed LiAl(PO₄)(OH): space group P-1, 18 atoms in the primitive cell, 8.77 Å³ per atom, 3.07 g/cm³", "Neighbours: Li has 6 O (5 at 1.96 to 2.07 and 1 at 2.81 Å) and 1 Li at 2.73 Å [4 more O at 3.24 to 3.31 Å]. Al1 and Al2 have 6 O at 1.84 to 1.91 Å [AlO₆ octahedron, angles 87 to 93°]. H has 1 O at 0.97 Å, and faces 1 O at 1.92 Å (O–H···O 160°). P has 4 O (3 at 1.52 and 1 at 1.53 Å). O1 has 1 P at 1.53 Å, 1 Al at 1.91 Å and 2 Li at 2.01 and 2.07 Å. O2 has 1 H at 0.97 Å, 2 Al at 1.90 Å and 1 Li at 1.96 Å. O3 has 1 P at 1.52 Å, 1 Al at 1.90 Å (P–O–Al 140°) and 1 Li at 2.81 Å. O4 and O5 have 1 P at 1.52 Å, 1 Al at 1.84 to 1.89 Å and 1 Li at 2.06 to 2.07 Å. The shortest Li–P distance is 2.61 Å, Li–Al 2.90 Å and Al–Al 3.50 Å.", "DFT ends in this structure both from the starting structure and from a learned potential's guess. Those two relaxations were in r²SCAN, from whose result r²SCAN0 went on.", "Formation energy: −2.621 eV per atom, from bcc Li (space group Im-3m), fcc Al (space group Fm-3m), H₂ molecules, black P (space group Cmce; measured enthalpies usually start from red P or else from white P, which lies higher) and O₂ molecules.", "Magnetism: no moments.", "r²SCAN had relaxed the crystal to 8.93 Å³ per atom.", "Band gap (r²SCAN0): 9.29 eV, indirect, from a point near k = (0.34, 0.08, −0.23) to Γ. The least direct gap is 9.32 eV, at Γ. On this structure r²SCAN's gap is 6.92 eV, and its least direct gap is 6.96 eV. Here k is in the reciprocal axes of the conventional cell."]}, "run_times": {"this_calculation": ["r²SCAN single point, 4 runs (18 atoms): from 6 s (72 k-points, spin-polarised) to 36 s (270 k-points) on 16 vCPUs, summing to 61 s.", "r²SCAN single point (18 atoms, 3×3×3 k-mesh): 3 s on 4 vCPUs (AMD EPYC).", "r²SCAN relaxation, 2 runs (18 atoms, 7 steps): 9 s (72 k-points) and 17 s (45 k-points) on 16 vCPUs (Intel Xeon).", "r²SCAN0 relaxation (18 atoms, 3×3×3 k-mesh, 6 steps): 47 s on 16 vCPUs (AMD EPYC).", "r²SCAN single point with band energies, 2 runs (18 atoms, 72 k-points): 4 s (bands at 30 k-points) and 19 s (bands at 215 k-points) on 16 vCPUs.", "r²SCAN single point with band energies (18 atoms, 72 k-points, bands at 15 k-points): 6 s on 4 vCPUs (AMD EPYC).", "r²SCAN0 single point with band energies (18 atoms, 45 k-points, bands at 2 k-points): 22 s on 16 vCPUs (AMD EPYC).", "Together these used 48 vCPU-minutes."]}}